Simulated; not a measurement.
{"step": "SiBr2Cl2* → SiBrCl2* + Br*", "face": "C49-TiSi₂(021)", "about": "Part of a network of reactions for the thermal atomic layer deposition of TiSi2 on itself. The slab was cut from the crystal at rev-vdW-DF2's lattice (a = 3.537, b = 13.585, c = 3.572 Å), and is 8.6 Å thick, with its lowest 56% of atoms held and Si outermost. In rev-vdW-DF2 it had the lowest surface energy, by only 0.1%, of 34 endings of 9 low-index faces that aren't polar, each in its smallest cell, at chemical potentials midway between those of the film's equilibria with its two neighbouring solids. In rev-vdW-DF2's tests of this slab with Cl, CO and an adatom, a finer k-mesh than the energies' moved an energy of adsorption by up to 0.010 eV (0.7%), a wider cell (where the site was the same) by 0.01 eV (0.8%), and more held layers by 0.04 eV (3.3%), where the percentages are of those energies' mean size. By rev-vdW-DF2's static energies this ending would take up more Si even at the film's Si-poor limit, so a lone fragment here binds to a face that would probably be partly covered. The solid TiSi2 of a cycle's reactions is the usual form, against which this one's static energy is -0.015 eV an atom in rev-vdW-DF2. The film is taken to be this form of the crystal, though it may grow in another, or be amorphous.", "method": "Plane-wave PAW DFT in our DFT code. rev-vdW-DF2 made the structures and vibrations, from starts that learned potentials proposed, and r²SCAN+rVV10, optB88-vdW and RPBE are single points on those structures. optB88-vdW is close kin to rev-vdW-DF2, so their agreement shows little, and RPBE has no dispersion, so it binds large fragments too weakly. A star marks what is adsorbed. Each fragment is alone in its cell on a clean face, where a film that grows is crowded and rough. Energies are electronic, with no zero-point energy unless they say so. The slab is Ti30Si60, with its lowest 50 atoms held, in a cell of 1.36 nm² by 27.5 Å, with a dipole correction. Its k-mesh is 2×2 shifted for structures and 3×3 for energies, which are extrapolated from a Gaussian smearing of 0.2 eV. Each energy had a search for lower electronic states. rev-vdW-DF2's also tested for a magnet, and the other methods have spin only where it found one. Wavenumbers are with the slab held still, so by the reduced mass the stretch of a bond to one of its atoms is too low, by up to about half where that atom is much the lighter. Reactants and products are each at their lowest found, and apart, from runs that aren't among those timed here. For a metal complex that any cycle doses, a whole silane, H2, O2, O3 and N2O, that is only among the forms in which it lands from the gas. Free molecules and solids were relaxed in rev-vdW-DF2 too, in cells and meshes of their own, and each method has one cutoff for them and the slab. Atoms count as bonded within 1.22 times the sum of their covalent radii plus 0.1 Å, and hollows of different stacking aren't told apart.", "search": "The learned potential PET-MAD began 18 scans and 40 guesses with the bonds half made, and refined the lowest, which it also tried at 24 other places. Another learned potential climbed from 32 copies of the lowest tops. DFT tried 2 of the lowest paths, and a lower one may exist. Moves between sites and conformers are taken to be faster than the step. One calculator jumped between all these structures, which is the likely cause of any warning on its trajectory's energy.", "known_errors": ["Against 15 barriers of small molecules on Ru, Rh, Ir and NiAl, derived from measurements (three are those of functionals that match molecular beams, one of them RPBE), the mean absolute error was 0.41 eV (46% of the mean size) in rev-vdW-DF2, 0.50 (55%) in r²SCAN+rVV10, 0.35 (39%) in optB88-vdW and 0.16 (18%) in RPBE. On average rev-vdW-DF2 put the 7 from the gas 0.56 eV (77%) too low, the 5 splittings on the surface 0.29 eV (31%) too low and the 3 recombinations 0.28 eV (22%) too high. In rev-vdW-DF2, 29 differences between them of over 0.2 eV (0.87 on average) were 58% off, and 86% had the right sign. So rev-vdW-DF2 missed our pass mark (0.2 eV and 25%, with differences under 50% off and 85% right in sign). RPBE met it. Trends between faces are barely tested. No measured case had a halogen, a precursor or a large ligand, or was on Mo or a silicide.", "A random 162 steps were searched again on PET-MAD alone, about three times as hard and from another seed. In rev-vdW-DF2 its top was over 0.1 eV lower (about 14% of a typical barrier) in 24, and that much higher in 11. Only 10 of the lower ones were converged saddles that lead to the products, and those were at most 0.5 eV lower.", "As a test of the program alone, VASP made r²SCAN+rVV10 single points on the same structures for 1099 steps of smaller fragments without spin. Its barriers differed from our DFT code's by a mean 0.004 eV (0.6% of their mean size), and by at most 0.03."], "outcome": "The top is a saddle that was converged on DFT's forces, with a negative curvature along its mode. DFT relaxations from its two sides gave the structures before and after it. Those could stop at 0.05 eV/Å, so either may be a shelf and no true minimum. The saddle's mode hardly changes the reacting Si–Br distance, so it's mainly another motion, such as a turn, a slide or an approach to the slab.", "top_above_the_reactants_eV": {"rev-vdW-DF2": 0.49, "r²SCAN+rVV10": 0.59, "optB88-vdW": 0.52, "RPBE": 0.94, "range": "0.45 eV, 71% of their mean size (0.10 eV without RPBE)"}, "top_above_the_free_molecule_eV": {"rev-vdW-DF2": 0.08, "r²SCAN+rVV10": 0.18, "optB88-vdW": 0.0, "RPBE": 1.16, "range": "1.16 eV, 327% of their mean size (0.18 eV without RPBE)", "signs": "too near zero to tell"}, "reaction_energy_eV": {"rev-vdW-DF2": -1.36, "r²SCAN+rVV10": -1.46, "optB88-vdW": -1.29, "RPBE": -0.78, "range": "0.68 eV, 56% of their mean size (0.17 eV without RPBE)", "signs": "agree"}, "rates": {"about": "By transition-state theory, at kT/h over the highest in free energy of the top and the two sides, with no tunnelling, diffusion or count of equivalent paths. Where two fragments meet, a constant is per site, and is to be multiplied by both coverages. The adsorbate's atoms vibrate harmonically on a rigid slab, with imaginary modes and those under 50 cm⁻¹ raised to that, which understates the entropy of what is loosely bound.", "°C": [200, 300, 400], "forward": {"rev-vdW-DF2_zero_point_change_to_the_top_eV": -0.02, "rev-vdW-DF2_prefactor_over_the_top_at_300_°C_per_s": "2.7e+12", "log10_rate_constant_per_s": {"rev-vdW-DF2": [7.4, 8.3, 9.0], "r²SCAN+rVV10": [6.3, 7.4, 8.2], "optB88-vdW": [7.0, 8.0, 8.7], "RPBE": [2.6, 4.3, 5.5], "range": [4.8, 4.0, 3.5], "range_without_RPBE": [1.1, 0.9, 0.8]}}, "backward": {"rev-vdW-DF2_zero_point_change_to_the_top_eV": -0.01, "rev-vdW-DF2_prefactor_over_the_top_at_300_°C_per_s": "3.5e+12", "log10_rate_constant_per_s": {"rev-vdW-DF2": [-7.0, -3.6, -1.2], "r²SCAN+rVV10": [-9.2, -5.4, -2.7], "optB88-vdW": [-6.7, -3.3, -1.0], "RPBE": [-5.7, -2.5, -0.3], "range": [3.5, 2.9, 2.4], "range_without_RPBE": [2.5, 2.1, 1.7]}}, "from_the_gas": {"about": "Of an ideal gas that is trapped at every collision, and then either leaves or takes this step, on 15 sites a nm².", "collisions_per_site_and_s_at_10_Pa": [5000.0, 4600.0, 4200.0], "log10_chance_per_collision": {"rev-vdW-DF2": [-5.8, -5.5, -5.2], "r²SCAN+rVV10": [-6.8, -6.3, -5.9], "optB88-vdW": [-4.9, -4.8, -4.6], "RPBE": [-17.3, -15.0, -13.3], "range": [12.4, 10.2, 8.7], "range_without_RPBE": [1.9, 1.5, 1.3]}}}, "in_rev-vdW-DF2": {"apart": {"SiBr2Cl2*": "no bond to the slab", "Br*": "Br to 1 Si and 1 Ti", "SiBrCl2*": "Si to 1 Si"}, "along_the_path": {"before": {"eV_against_the_top_on_the_structures_mesh": -0.47, "parting_Si2–Br5_Å": 2.21, "bonded": "no bond to the slab"}, "top": {"eV_against_the_top_on_the_structures_mesh": 0.0, "parting_Si2–Br5_Å": 2.25, "bonded": "Cl to 1 Ti"}, "after": {"eV_against_the_top_on_the_structures_mesh": -1.27, "parting_Si2–Br5_Å": 4.73, "bonded": "Si to 1 Si; Br to 1 Si"}}, "at_the_top": {"bonds_to_the_slab_Å": {"Cl1–Ti(s)": [2.86]}, "own_bonds_Å": {"Cl1–Si2": 2.13, "Si2–Cl3": 2.08, "Si2–Br4": 2.24, "Si2–Br5": 2.25}, "bader_charge_e": -0.24, "bader_charges_e": {"Cl1": -0.73, "Si2": 2.44, "Cl3": -0.71, "Br4": -0.61, "Br5": -0.61}, "work_function_eV": {"clean": 4.95, "with_it": 5.14}, "d_band_centre_of_the_bonded_atoms_when_clean_eV": 1.01, "largest_move_of_a_slab_atom_Å": 0.13, "wavenumbers_cm-1": "98i 17 27 31 51 52 85 91 138 158 192 260 436 456 477", "structure_Å": "Cl1 0.00 0.00 1.93; Si2 -1.28 -1.51 2.71; Cl3 -1.01 -1.01 4.71; Br4 -0.58 -3.64 2.70; Br5 -3.52 -1.32 2.56; Ti(s) 0.23 0.17 -0.91"}}, "notes": ["SiBr2Cl2* is taken as it lands from the gas, with no full bond from its Si to the slab. A form with one may be much lower, and may be the one in which it lands on another face.", "In RPBE the reactant lies above the free molecule at this structure, so that method's rates here mean little."], "run_times": ["a search for a fragment's poses with the learned potential PET-MAD (95 atoms): 424 s on 16 vCPUs (AMD EPYC).", "a search for a step's saddles with the learned potential PET-MAD (95 atoms): 1,406 s on 16 vCPUs (Intel Xeon).", "rev-vdW-DF2 search for a saddle and its ends in our DFT code, with the learned potential PET-MAD choosing the steps, 2 runs (95 atoms): 445 to 8,962 s each on 16 vCPUs (AMD EPYC, Intel Xeon).", "rev-vdW-DF2 relaxation of a slab in our DFT code (90 atoms): 52 s on 16 vCPUs (Intel Xeon).", "rev-vdW-DF2 single point on a slab in our DFT code, with a search for lower electronic states, 3 runs (90 to 95 atoms): 22 to 872 s each on 16 vCPUs (AMD EPYC, Intel Xeon).", "r²SCAN+rVV10 single point on a slab in our DFT code, with a search for lower electronic states, 2 runs (90 to 95 atoms): 124 to 241 s each on 16 vCPUs (AMD EPYC, Intel Xeon).", "optB88-vdW single point on a slab in our DFT code, with a search for lower electronic states, 2 runs (90 to 95 atoms): 68 to 168 s each on 16 vCPUs (Intel Xeon).", "RPBE single point on a slab in our DFT code, with a search for lower electronic states, 2 runs (90 to 95 atoms): 38 to 68 s each on 16 vCPUs (AMD EPYC).", "searches for saddles and their ends with a learned potential, and not DFT (95 atoms): 12 s on one shared H100.", "rev-vdW-DF2 force constants of an adsorbate by finite differences in our DFT code (95 atoms): 633 s on 16 vCPUs (Intel Xeon)."]}